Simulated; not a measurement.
{"formula": "EuPtIn", "space_group": "Pnma", "property": "magnetic ground state among collinear orders", "method": {"name": "r²SCAN", "program": "our DFT code", "known_error": "On compounds whose moments are Eu's in our tests, it told rightly whether a magnet has a net moment or is an antiferromagnet in 40 of 65, gave a net moment to 25 of the 51 antiferromagnets, and gave moments to all 6 that have no magnetic order. Its competing phases and elements may have used any of our builds. Put on one zero, their energies agreed within 0.13 meV per atom in nine of ten, but about one magnetic run in fifty ended in another state."}, "notes": ["The moments are spins alone, and a site's is that within a sphere whose radius is about 0.4 of its atom's shortest bond.", "The values with spin–orbit coupling rest on a further run, with no atom moved and the spins started along c. All the others leave it out.", "r²SCAN puts Eu's filled 4f levels too high, which narrows the gap of a compound of divalent Eu or closes it, and its volume can be 5% too small.", "r²SCAN can choose the wrong magnetic order in a metal."], "caution": "Some of these results are doubtful; see the notes after them.", "values": {"magnetic_order": "antiferromagnetic", "kind_of_order_is_decided_in_this_method": false, "net_moment_μB_per_formula_unit": 0.0, "site_moments_μB": {"Eu": [6.76, -6.76]}, "with_spin_orbit": {"sizes_of_spin_moments_μB": {"Eu": 6.7}}, "without_it_on_the_same_k_points": {"sizes_of_spin_moments_μB": {"Eu": 6.76}}, "list_of_orders": [{"order": "the ground state's order (spins opposed in half of the Eu–Eu pairs at 3.80 Å and all at 3.89 Å)", "energy_meV_per_magnetic_atom": -3.3}, {"order": "parallel spins", "energy_meV_per_magnetic_atom": 0}, {"order": "spins opposed in half of the Eu–Eu pairs at 3.80 Å and half at 3.89 Å", "energy_meV_per_magnetic_atom": 1.6}, {"order": "spins opposed in none of the Eu–Eu pairs at 3.80 Å and half at 3.89 Å", "energy_meV_per_magnetic_atom": 2.0}, {"order": "spins opposed in all of the Eu–Eu pairs at 3.80 Å and half at 3.89 Å", "energy_meV_per_magnetic_atom": 5.8}]}, "structure": {"cell": {"a": 7.395, "b": 4.48, "c": 8.457}, "sites": [["Eu", "4c", 0.0339, 0.25, 0.1788], ["Pt", "4c", 0.2683, 0.25, 0.878], ["In", "4c", 0.1461, 0.25, 0.5644]], "relaxed_in": "r²SCAN", "starting_structure": "a calculated one from the Materials Project"}, "measured": ["The measured magnetic order is antiferromagnetic (quoted by Gupta and Suresh, arXiv:1408.3238, 2014).", "A real order can be non-collinear, or repeat over a longer distance than any of the few arrangements that are calculated."], "ground_state": {"method": "r²SCAN", "program": "our DFT code", "energy_above_hull_meV_per_atom": 0}, "repeats": [{"of": "relaxation and ground state", "report": ["It gave no result. It was stopped before it finished."], "run_times": {"this_calculation": ["VASP, r²SCAN single point (12 atoms, 24 k-points, spin-polarised, light settings): 31 min on 4 vCPUs (AMD EPYC).", "VASP, r²SCAN single point, 12 runs (spin-polarised): from 19 min (12 atoms, 128 k-points, light settings) to 5.8 h (24 atoms, 64 k-points, light settings) on 16 vCPUs, summing to 22 h.", "VASP, r²SCAN single point (24 atoms, 96 k-points, spin-polarised): 5.6 h on 32 vCPUs (AMD EPYC).", "The learned potential PET-OMat, finite-difference Hessian to precondition DFT's relaxation, 4 runs: from 10 s (12 atoms) to 15 s (24 atoms) on 4 vCPUs (AMD EPYC), summing to 47 s.", "VASP, r²SCAN relaxation (12 atoms, 72 k-points, spin-polarised, 2 steps): 42 min on 16 vCPUs (Intel Xeon).", "VASP, r²SCAN relaxation, 2 runs (12 atoms, spin-polarised, 2 steps): 37 min (168 k-points) and 51 min (192 k-points) on 32 vCPUs (AMD EPYC).", "VASP, r²SCAN single point, with its SCF unconverged, 2 runs (12 atoms, 128 k-points, spin-polarised, light settings): 3.4 to 4.7 h each on 16 vCPUs (AMD EPYC).", "VASP, check of an input that wasn't run, unfinished: 2 s on 16 vCPUs (AMD EPYC).", "VASP, r²SCAN relaxation, unfinished, 2 runs (24 atoms, spin-polarised): 5.0 h (96 k-points) and 5.0 h (160 k-points) on 32 vCPUs (AMD EPYC).", "Together these used 1048 vCPU-hours."]}}], "notes_on_the_results": {"notes": ["By their coarse meshes of k-points, the list's energies can be several meV off.", "The magnetic order is undecided, since the lowest states are too close to rank with confidence. One of them has a net moment of 7.0 μB per formula unit, and the values are for another. Spins are opposed in half of the Eu–Eu pairs at 3.80 Å and in all at 3.89 Å. The spins form (210) layers 1.0 to 1.8 Å apart, two up and two down.", "This is the lowest state found from ten collinear starts. The list's distances and energies, per Eu, are from rougher runs with fewer k-points, on the structure relaxed from parallel spins. With the full k-points, and relaxed only where that promised a gain, this state lies 3.5 meV per Eu below parallel spins. Relaxing this order promised next to no gain, so its structure is the one to which the parallel start relaxed. The list leaves out further states, from +5.4 up.", "Spin–orbit coupling takes the ground state's density of states at the Fermi level from 0.86 to 1.07 per eV per atom. So large a change may come from a sharp peak, and is then unreliable."]}}